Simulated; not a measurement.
{"formula": "Cu6MnWSe8", "space_group": "P-4m2", "property": "Bader charges", "method": {"name": "r²SCAN, with Bader's analysis of the density", "program": "our DFT code", "known_error": "In our tests on over 100 crystals, our DFT code's and VASP's mean charges of an element differed by 0.01 e in the median, and by about 0.3 e at most, in perchlorates, where our DFT code's match a calculation with all the electrons."}, "notes": ["Sites are numbered by element in the order of the structure's list, and are given only where an element's atoms differ by 0.05 e or more.", "A Bader charge is not an oxidation state: in a salt it's usually smaller, and in an alloy it also counts how the atoms share the space.", "Our own script averages the atoms' charges, and gives any maximum of the density on a bond between two like atoms of a non-metal or metalloid to those atoms.", "Electrons between the atoms, as in an electride, count as an atom's unless the density has a maximum there.", "The values leave out spin–orbit coupling.", "The remaining notes are on the crystal's structure and ground state.", "Without a U, r²SCAN can turn an insulating sulfide or selenide with moments into a metal, as r²SCAN did GaV₄S₈ in our tests, though most such metals had no gap in HSE06 either.", "r²SCAN can give a metal moments that are too large, or that the real one lacks, and can choose the wrong order."], "caution": "The crystal's structure or ground state is in some doubt; see the notes after the results.", "structure": {"cell": {"a": 7.9, "c": 5.591}, "sites": [["Cu", "1a", 0, 0, 0], ["Cu", "1b", 0.5, 0.5, 0], ["Cu", "4i", 0.2507, 0.2507, 0.5], ["Mn", "1c", 0.5, 0.5, 0.5], ["W", "1d", 0, 0, 0.5], ["Se", "4j", 0.2479, 0, 0.2531], ["Se", "4k", 0.2493, 0.5, 0.2505]], "relaxed_in": "r²SCAN", "starting_structure": "a calculated one, made by putting other elements into a structure from the Materials Project or the Crystallography Open Database and relaxing it with the learned potential PET-OMat"}, "values": {"mean_charges_e": {"Cu": 0.41, "Mn": 1.01, "W": 1.26, "Se": -0.59}, "charges_of_unlike_sites_e": {"Se1": -0.51, "Se2": -0.67}, "mean_basin_volumes_Å3": {"Cu": 14.3, "Mn": 11.5, "W": 15.5, "Se": 29.5}}, "ground_state": {"method": "r²SCAN", "program": "our DFT code", "energy_above_hull_meV_per_atom": 10, "magnetic_order": "ferromagnetic"}, "notes_on_the_results": {"notes": ["The remaining notes are on the crystal's structure and ground state.", "The Mn ions lie on a symmetry axis and, by a rough count from the net moment, may have their d level partly filled. Uniform strains that split it led to no clearly lower state, but no run started from a Jahn–Teller distortion that alternates from ion to ion. So r²SCAN could have missed a gap that needs such a distortion, or an order of the orbitals or charges."]}, "run_times": {"this_property": ["Our DFT code, r²SCAN single point with Bader charges (16 atoms, 576 k-points, spin-polarised): 2.6 min on 16 vCPUs (AMD EPYC)."]}}